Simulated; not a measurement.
{"formula": "Na2Co(PO4)F", "space_group": "Pbcn", "property": "magnetic ground state among collinear orders", "method": {"name": "r²SCAN+U (U = 2.3 eV on Co)", "program": "dft", "known_error": "On oxides and halides with a U in our tests, it told rightly whether a magnet has a net moment or is an antiferromagnet in 158 of 184, missed measured ordered moments by 0.3 μB on average, and gave an order to 10 of 11 that really have none. Its competing phases and elements may have used any of our builds. Put on one zero, their energies agreed within 0.13 meV per atom in nine of ten, but about one magnetic run in fifty ended in another state."}, "notes": ["The moments are spins alone, and a site's is that within a sphere whose radius is about 0.4 of its atom's shortest bond.", "A label such as O2 counts that element's sites, in the structure's order.", "In our tests on oxides, the gap in r²SCAN with a U missed measured ones by 0.5 eV on average, and was about as often too wide as too narrow."], "caution": "Some of these results are doubtful; see the notes after them.", "structure": {"cell": {"a": 5.213, "b": 13.775, "c": 11.662}, "sites": [["Na", "8d", 0.2361, 0.2442, 0.1718], ["Na", "8d", 0.244, 0.3762, 0.9156], ["Co", "8d", 0.22, 0.4886, 0.673], ["P", "8d", 0.2052, 0.1187, 0.9118], ["O", "8d", 0.0891, 0.1052, 0.6055], ["O", "8d", 0.1572, 0.4649, 0.3468], ["O", "8d", 0.2089, 0.2829, 0.3667], ["O", "8d", 0.232, 0.3891, 0.5409], ["F", "4c", 0, 0.0965, 0.25], ["F", "4c", 0, 0.6265, 0.25]], "relaxed_in": "r²SCAN+U (U = 2.3 eV on Co)", "starting_structure": "a measured one from the Crystallography Open Database"}, "values": {"magnetic_order": "antiferromagnetic", "kind_of_order_is_decided_in_this_method": false, "net_moment_μB_per_formula_unit": 0.0, "site_moments_μB": {"Co": [2.63, -2.63], "O2": [0.05, -0.05], "F1": [0.05, -0.05], "F2": [0.05, -0.05]}, "list_of_orders": [{"order": "spins opposed in all of the Co–Co pairs at 2.91 Å, none at 4.65 Å and half at 6.89 Å", "energy_meV_per_magnetic_atom": -0.2}, {"order": "spins opposed in all of the Co–Co pairs at 2.91 Å, all at 4.65 Å and half at 6.89 Å", "energy_meV_per_magnetic_atom": -0.2}, {"order": "the ground state's order (spins opposed in none of the Co–Co pairs at 2.91 Å, all at 4.65 Å and none at 6.89 Å)", "energy_meV_per_magnetic_atom": -0.1}, {"order": "spins opposed in none of the Co–Co pairs at 2.91 Å, all at 4.65 Å and half at 6.89 Å", "energy_meV_per_magnetic_atom": -0.1}, {"order": "parallel spins", "energy_meV_per_magnetic_atom": 0}]}, "ground_state": {"method": "r²SCAN+U", "program": "dft", "energy_above_hull_meV_per_atom": 0}, "notes_on_the_results": {"notes": ["By their coarse meshes of k-points, the list's energies can be several meV off.", "The lowest orders that were compared lie within 1 meV per magnetic atom of each other, so in this method the crystal would order only below about 10 K, if at all, unless other pairs of spins couple more strongly.", "The magnetic order is undecided, since the lowest states are too close to rank with confidence. One of them has a net moment of 1.5 μB per formula unit, and the values are for another. Spins are parallel out to 3.43 Å, and opposed in all of the Co–Co pairs at 4.65 Å and in all at 4.99 Å. The spins form (001) layers 1.8 to 4.0 Å apart, two up and two down.", "This is the lowest state found from 35 collinear starts. The list's distances and energies, per Co, are from rougher runs with fewer k-points, on the structure relaxed from parallel spins. With the full k-points, and relaxed only where that promised a gain, this state lies 0.1 meV per Co below parallel spins. Relaxing this order promised next to no gain, so its structure is the one to which the parallel start relaxed. The order that is lowest in the list has no final run to set against this one, so the pattern of the opposed spins is in doubt. The gap depends on the order: in r²SCAN+U and on the same k-points, another state, with a net moment of 1.5 μB per formula unit, has a gap that is 0.07 eV narrower. In the rougher runs, an opposed order at 0.0 meV per Co has a gap in r²SCAN+U that is 0.14 eV wider than parallel spins'. The list leaves out further states, from −0.1 up.", "The electrons with a U may settle in several states, and this is the lowest that a search found in this cell."]}}